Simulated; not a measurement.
{"formula": "ZnCO3", "space_group": "R-3c", "property": "point defect", "of": {"defect": "O vacancy"}, "method": {"name": "r²SCAN supercell at one k-point, searched from several starting structures in PBEsol, corrected for its size, and set against HSE06's band edges", "program": "VASP 6.6.1, with our DFT code for the band edges and the permittivity, and pydefect 0.10.1 for the correction", "known_error": "Seven anion vacancies' levels were 0.6 eV from measured ones on average; formation energies were 0.5 eV off for Schottky and Frenkel pairs, nearly all in halides, and a like calculation of neutral oxygen vacancies was 0.8 eV off."}, "notes": ["Charges from +2 to −2 were calculated, in a supercell of 110 atoms whose images lie 10.3 Å apart. There, at one mean-value k-point, away from Γ, VASP relaxed nine defect structures with PBEsol, and then, with r²SCAN, the best at each charge that the defect held. A relaxation stops, often at its first step in the second functional, once it is predicted to gain under 4 meV more in the first or 8 meV in the second, and that gain is counted. One that runs out of steps may have up to 50 meV left. The size correction (after Kumagai and Oba) uses a static permittivity of 8.9 to 10.1 by axis.", "The remaining notes are on the crystal's structure and ground state.", "The gap in r²SCAN is typically 20 to 30% too narrow, by our tests."], "caution": "Some of these results are doubtful; see the notes after them.", "structure": {"cell": {"a": 4.65, "c": 14.959}, "sites": [["Zn", "6b", 0, 0, 0], ["C", "6a", 0, 0, 0.25], ["O", "18e", 0.2763, 0, 0.25]], "relaxed_in": "r²SCAN", "starting_structure": "a measured one from the Crystallography Open Database"}, "values": {"host_band_gap_eV": 5.83, "stable_charges": [2, 1, 0, -1, -2], "transition_levels": [{"charges": "+2/+1", "above_valence_band_eV": 2.26, "below_conduction_band_eV": 3.57}, {"charges": "+1/0", "above_valence_band_eV": 2.46, "below_conduction_band_eV": 3.37}, {"charges": "0/-1", "above_valence_band_eV": 4.85, "below_conduction_band_eV": 0.97}, {"charges": "-1/-2", "above_valence_band_eV": 5.44, "below_conduction_band_eV": 0.39}], "formation_energy_with_fermi_level_at_valence_band_top_eV": {"+2": -2.12, "+1": 0.14, "0": 2.6, "-1": 7.45, "-2": 12.89}, "formation_energy_with_fermi_level_in_mid_gap_eV": 2.6, "growth_for_these_energies": {"favours_the_defect": "most", "chemical_potentials_from_elements_at_0_K_eV": {"O": -2.3}, "in_equilibrium_with": ["elemental C", "solid ZnO from the Materials Project"]}, "opposite_growth": {"chemical_potentials_from_elements_at_0_K_eV": {"O": -1.1}, "in_equilibrium_with": ["O₂ gas at 1000 K and 1 bar"], "adds_to_formation_energy_eV": 1.2}, "unpaired_electrons": {"+2": 0, "+1": 1, "0": 0, "-1": 1, "-2": 0}, "capture_of_a_carrier": {"charge_before": 1, "captures": "electron", "zero_phonon_line_eV": 3.37, "relaxation_energy_eV": 1.73, "mean_phonon_energy_meV": 93, "huang_rhys_factor": null, "classical_barrier_to_nonradiative_capture_eV": 0.39, "emission_peak_if_radiative_eV": 1.64, "emission_width_at_300_K_eV": 0.97}}, "ground_state": {"method": "r²SCAN", "program": "our DFT code", "energy_above_hull_meV_per_atom": 0, "magnetic_order": "none"}, "notes_on_the_results": {"notes": ["Aligned by the mean electrostatic potential, HSE06's valence-band top lies 0.97 eV below r²SCAN's, and its conduction-band bottom 0.48 eV above r²SCAN's, whose gap is 4.37 eV with the supercell's settings. Unless it is said below, a deep level stays put while those edges move, so its depth changes by that edge's shift.", "At a charge of +2, its nearest C (at first 1.29 Å away) moves about 0.5 Å outwards. At a charge of +1, with one unpaired electron and 87% of the atoms' spin on one C and two O, its nearest C (at first 1.29 Å away) moves about 0.1 Å outwards. At a charge of 0, its nearest C (at first 1.29 Å away) moves about 0.2 Å inwards. At a charge of −1, with one unpaired electron and 47% of the atoms' spin on one C, its nearest C (at first 1.29 Å away) moves about 0.35 Å inwards. At a charge of −2, its nearest C (at first 1.29 Å away) moves about 0.45 Å inwards.", "At a charge of +1 the defect can capture an electron from the conduction-band bottom, which frees 3.37 eV. The atoms then move, by 4.6 amu^½ Å in mass-weighted distance, and give 1.73 eV to phonons, so the emission peaks at 1.64 eV. Of that relaxation, 0.39 eV is the correction for the cell's size, mostly for the ions' polarisation beyond it. The motion and its forces are only those within the cell. By the forces that set off that motion, the phonons' mean energy is 93 meV, and so the Huang–Rhys factor is 19. That makes the band 0.95 eV wide at half its height in the cold, and 0.97 eV at 300 K. The two states' parabolas cross 0.39 eV up, which is the classical barrier to capture without light. Any error in HSE06's gap passes into these energies. Stiff modes rule the phonons' mean energy, and far softer ones the atoms' motion, so that Huang–Rhys factor can't be trusted. The electron is taken from its band's edge, though by this method it first traps itself in this crystal, by 0.59 eV, which would lower the zero-phonon line by as much. In our tests in GaN, this method's emission peaks were 0.15 to 0.9 eV too low.", "O₂ is taken as no richer than at 1000 K and 1 bar, and all else is at 0 K. With the Fermi level less than 1.06 eV above the valence-band top its energy is below zero, so it would form until it had pushed the Fermi level back.", "The level (−1/−2) lies inside r²SCAN's own conduction band, and would leave the gap if it moved with that edge to HSE06's. By this method, the last electron at a charge of −2 is bound hardly more deeply, if at all, than one that traps itself in the perfect crystal, which gains 0.59 eV with its self-interaction avoided. So it may belong or pass to the host, and that charge may not be stable. The charge +1 is stable by only 0.10 eV, which is within this method's error, so it may not be stable at all. HSE06 often makes so wide a gap too narrow, by a few tenths of an eV or, in the widest, by over 2 eV, so levels may lie further from one edge or both than is given, and one just inside the true gap may be missed. The edges' error also passes into the formation energies of charged states, and of those with a shallow or localised carrier.", "The remaining notes are on the crystal's structure and ground state.", "Learned potentials relaxed some other structures of this formula and put them higher, and DFT didn't calculate them, so one may still be lower."]}, "run_times": {"this_property": ["Our DFT code, r²SCAN single point (10 atoms, 100 k-points): 6 s on 4 vCPUs (AMD EPYC).", "Our DFT code, HSE06 single point with band energies (10 atoms, 4×4×4 k-mesh, bands at 2 k-points): 12 s on 16 vCPUs (AMD EPYC).", "Our DFT code, r²SCAN single point with band energies (10 atoms, 200 k-points, bands at 4 k-points): 6 s on 4 vCPUs (AMD EPYC).", "Our DFT code, r²SCAN DFPT Γ-point phonons, permittivity and Born charges with their ground state (10 atoms, 100 k-points, further k-points of its own for the field's response): 12 s on 16 vCPUs (AMD EPYC).", "pydefect, finite-size charge corrections, 13 runs: 2 s each on 4 vCPUs, summing to 26 s.", "Its runs, timed or not, include those on the perfect crystal, and any on an element, but not those behind its hull of competing phases."]}}